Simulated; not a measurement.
{"formula": "Rb2PuTa3O12", "space_group": "R-3m", "property": "effective masses", "method": {"name": "r²SCAN without spin–orbit coupling or phonons, as the bare bands' conductivity masses, averaged over each edge's carriers at 300 K", "program": "The DFT code and BoltzTraP2 26.3.1", "known_error": "We have no test on magnets or on f bands, whose masses depend strongly on the functional."}, "notes": ["A carrier's mass is the harmonic mean over directions.", "The distance to the next band is the least at one k-point, among the states within 0.1 eV of the edge.", "The moments are held in their order, which a real crystal may have lost at 300 K. Another order, even of nearly the same energy, can halve or double a heavy mass.", "In reality an actinide's 5f bands are much changed by spin–orbit coupling and by correlation, which are left out, so the figures for any edge that is made of them are only a rough guide.", "The remaining notes are on the crystal's structure and ground state.", "A partly filled 5f shell has several states in r²SCAN, and a calculation can end in one that is up to 0.1 eV per atom above the lowest, with another gap and another ranking of the magnetic orders.", "r²SCAN puts the filled 5f levels of plutonium too high and the empty ones too low, so the real gap may be much wider than r²SCAN's, as it was by 1.5 to 2 eV in our tests of three dioxides.", "With spin–orbit coupling a gap in r²SCAN is usually too narrow, so it needn't be nearer the real one than the gap without.", "r²SCAN can choose the wrong magnetic order, or give one to a crystal that really has none."], "caution": "Some of these results are doubtful; see the notes after them.", "values": {"electron_mass_mₑ": 2.0, "electron_masses_by_direction_mₑ": {"in the ab plane": 2.5, "along c": 1.4}, "electron_density_of_states_mass_mₑ": 1.7, "effective_density_of_conduction_states_at_300_K_per_cm3": 5.4e+19, "distance_to_the_next_conduction_band_of_its_spin_eV": 0.12, "hole_mass_mₑ": 2.8, "hole_masses_by_direction_mₑ": {"in the ab plane": 2.0, "along c": 16}, "hole_density_of_states_mass_mₑ": 11, "effective_density_of_valence_states_at_300_K_per_cm3": 9.8e+20, "distance_to_the_next_valence_band_of_its_spin_eV": 0.0}, "structure": {"cell": {"a": 7.382, "c": 18.64}, "sites": [["Rb", "6c", 0, 0, 0.3916], ["Pu", "3a", 0, 0, 0], ["Ta", "9d", 0.5, 0, 0.5], ["O", "18h", 0.1255, 0.8745, 0.1855], ["O", "18h", 0.1277, 0.8723, 0.9386]], "relaxed_in": "r²SCAN", "starting_structure": "a calculated one from the Alexandria database"}, "ground_state": {"method": "r²SCAN", "program": "dft", "energy_above_hull_meV_per_atom": 34, "magnetic_order": "antiferromagnetic"}, "notes_on_the_results": {"notes": ["The gap of these bands, 1.43 eV, is well under HSE06's, 2.44, so their edges may be other states than the real ones, or have other shapes.", "The magnetic cell is twice as large as the crystal's primitive cell. That folds the bands, so the next band can be the same one, brought from another wavevector.", "The remaining notes are on the crystal's structure and ground state.", "The ground state's moments on plutonium are the spins alone, without the orbital moments that spin–orbit coupling brings. The real moments on plutonium, and their order, may be quite different, or they may vanish.", "The spins lie 7.4 Å or more apart and hardly couple, so they would be paramagnetic at all but the lowest temperatures.", "The ground state's band edges weren't searched for again with spin–orbit coupling, so its gap with that may be too wide."]}, "run_times": {"this_property": ["r²SCAN single point with band energies, 8 runs (36 atoms, 64 k-points, spin-polarised): from 29 s (bands at 1 k-point) to 3.7 min (bands at 160 k-points) on 16 vCPUs, summing to 17 min.", "BoltzTraP2, band interpolation and Boltzmann transport (36 atoms, 28 bands, 354 irreducible k-points): 7 s on 4 vCPUs (Intel Xeon).", "Together these used 4.6 vCPU-hours."]}}